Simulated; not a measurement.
{"formula": "Mg2Cd3Se5", "space_group": "I-4m2", "property": "band gap under pressure", "method": {"name": "r²SCAN+rVV10, from cells of slightly less and more volume with the shape and atoms relaxed, at 0 K", "program": "dft", "known_error": "In our tests of r²SCAN on nine mostly stiff crystals without moments, the gap's dE/d ln V was on average 1.0 eV from the measured one and its dE/dP 7 meV per GPa, though a soft crystal's error per GPa can be many times that."}, "notes": ["The remaining notes are on the crystal's structure and ground state.", "The gap in r²SCAN+rVV10 is typically 20 to 30% too narrow, by our tests."], "structure": {"cell": {"a": 4.27, "c": 30.065}, "sites": [["Mg", "4e", 0, 0, 0.4008], ["Cd", "2a", 0, 0, 0], ["Cd", "4e", 0, 0, 0.1984], ["Se", "2c", 0, 0.5, 0.25], ["Se", "4f", 0, 0.5, 0.0519], ["Se", "4f", 0, 0.5, 0.6466]], "relaxed_in": "r²SCAN+rVV10", "starting_structure": "a calculated one, made by putting other elements into a structure from the Materials Project or the Crystallography Open Database and relaxing it with the learned potential PET-OMat"}, "values": {"gap_slope_with_pressure_meV_per_GPa": 55.4, "gap_slope_with_log_volume_eV": -2.91, "least_direct_gap_slope_with_log_volume_eV": -2.91, "hydrostatic_bulk_modulus_GPa": 52.6}, "ground_state": {"method": "r²SCAN+rVV10", "program": "dft", "energy_above_hull_meV_per_atom": 12, "band_gap_eV": 1.78, "magnetic_order": "none"}, "notes_on_the_results": {"notes": ["With 2% less and more volume (steps of 0.02 in ln V), and the shape and atoms relaxed, the pressure changes by +1.10 and −1.01 GPa, which is a bulk modulus of 52.6 GPa. Each 1% of volume changes a by 0.32% and c by 0.36%.", "The r²SCAN+rVV10 gap changes by +58 meV when squeezed and by −58 meV when stretched, so dE/d ln V is −2.91 eV and dE/dP is 55.4 meV per GPa.", "The gap stays direct, so the least direct gap has nearly the same slope."]}, "run_times": {"this_property": ["r²SCAN+rVV10 relaxation in a fixed cell, 5 runs (10 atoms, 144 k-points): from 23 s to 53 s (both of those: 3 steps) on 16 vCPUs (AMD EPYC), summing to 2.5 min.", "r²SCAN+rVV10 single point with band energies, 3 runs (10 atoms, 49 k-points, bands at 34 k-points): 27 to 28 s each on 4 vCPUs (AMD EPYC), summing to 82 s.", "Together these used 46 vCPU-minutes."]}}